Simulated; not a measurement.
{"formula": "BaMgO2", "space_group": "P3_121", "property": "Raman spectrum", "method": {"name": "harmonic modes at Γ, from force constants, Born charges and Raman tensors by perturbation theory in r²SCAN, with Placzek's formula for a powder's areas at 532 nm and 300 K, off resonance", "program": "The DFT code, with our own scripts for the modes, their symmetries and their areas", "known_error": "In our tests on 40 insulators, half of 110 measured Raman lines were met within 1.4%, and nine in ten within 7%; the line of largest area was the one that is measured strongest in 8 of 10 crystals (whose spectra we took from memory), and no efficiency was set against a measured one."}, "notes": ["Strongest means of largest area. Widths aren't calculated, and a narrow line may stand taller.", "Only a few kinds of bond are examined in naming a mode's motion, so it may also stretch others.", "Stability away from Γ wasn't calculated.", "The remaining notes are on the crystal's structure and ground state.", "The gap in r²SCAN is typically 20 to 30% too narrow, by our tests."], "caution": "Some of these results are doubtful; see the notes after them.", "structure": {"cell": {"a": 5.901, "c": 6.753}, "sites": [["Ba", "3a", 0.3453, 0, "1/3"], ["Mg", "3b", 0.4248, 0, "5/6"], ["O", "6c", 0.1308, 0.702, 0.9599]], "relaxed_in": "r²SCAN", "starting_structure": "a calculated one from the Materials Project"}, "values": {"lines_allowed_by_symmetry": 16, "strongest_line_cm-1": 165, "strongest_line_percent_of_area": 18, "strongest_line_efficiency_1e-9_per_cm_per_sr": 26, "total_efficiency_1e-9_per_cm_per_sr": 150, "lines": [{"frequency_cm-1": 85, "symmetry": "E", "area_percent_of_strongest": 42, "kinetic_energy_and_motion": "Ba 85%"}, {"frequency_cm-1": 96, "symmetry": "A1", "area_percent_of_strongest": 89, "kinetic_energy_and_motion": "Ba 100%"}, {"frequency_cm-1": 103, "symmetry": "E", "area_percent_of_strongest": 10, "kinetic_energy_and_motion": "Ba 96%"}, {"frequency_cm-1": 165, "symmetry": "E", "area_percent_of_strongest": 100, "kinetic_energy_and_motion": "O 48%, Ba 31%, Mg 20%"}, {"frequency_cm-1": 188, "symmetry": "E", "area_percent_of_strongest": 80, "kinetic_energy_and_motion": "O 81%"}, {"frequency_cm-1": 219, "symmetry": "A1", "area_percent_of_strongest": 29, "kinetic_energy_and_motion": "O 83%, Mg 17%"}, {"frequency_cm-1": 226, "symmetry": "E", "area_percent_of_strongest": 5, "kinetic_energy_and_motion": "O 95%"}, {"frequency_cm-1": 280, "symmetry": "A1", "area_percent_of_strongest": 61, "kinetic_energy_and_motion": "O 76%, Mg 24%"}, {"frequency_cm-1": 280, "symmetry": "E", "area_percent_of_strongest": 1, "kinetic_energy_and_motion": "O 57%, Mg 41%"}, {"frequency_cm-1": 298, "symmetry": "A1", "area_percent_of_strongest": 75, "kinetic_energy_and_motion": "O 65%, Mg 35%"}, {"frequency_cm-1": 347, "symmetry": "E", "area_percent_of_strongest": 39, "kinetic_energy_and_motion": "O 75%, Mg 24%"}, {"frequency_cm-1": 408, "symmetry": "E", "area_percent_of_strongest": 12, "kinetic_energy_and_motion": "Mg 58%, O 41%"}, {"frequency_cm-1": 421, "symmetry": "E", "area_percent_of_strongest": 4, "kinetic_energy_and_motion": "Mg 84%, O 16%; stretches Mg–O"}, {"frequency_cm-1": 572, "symmetry": "A1", "area_percent_of_strongest": 4, "kinetic_energy_and_motion": "O 77%, Mg 23%; stretches Mg–O"}, {"frequency_cm-1": 578, "symmetry": "E", "area_percent_of_strongest": "<1", "kinetic_energy_and_motion": "O 78%, Mg 22%; stretches Mg–O"}, {"frequency_cm-1": 637, "symmetry": "E", "area_percent_of_strongest": 10, "kinetic_energy_and_motion": "O 78%, Mg 22%; stretches Mg–O"}], "optical_modes_by_where_symmetry_allows_them": {"Raman": "5A1", "infrared": "6A2", "Raman and infrared": "11E"}, "mean_electronic_permittivity": 3.4}, "ground_state": {"method": "r²SCAN", "program": "dft", "energy_above_hull_meV_per_atom": 55, "magnetic_order": "none"}, "notes_on_the_results": {"notes": ["The line at 96 cm⁻¹ is 89% as strong as the strongest, so a small error could make them change places.", "Polar modes are given at their transverse frequencies, with only the Raman area that is scattered within about 15 cm⁻¹ of those. Their longitudinal and oblique waves scatter at other frequencies, up to 669 cm⁻¹, and are left out of the lines, the total and the shares."]}, "run_times": {"this_property": ["r²SCAN DFPT Γ-point phonons, permittivity and Born charges with their ground state (12 atoms, 4×4×4 k-mesh, further k-points of its own for the field's response): 39 s on 4 vCPUs (AMD EPYC 9R45).", "r²SCAN DFPT Raman tensors and χ⁽²⁾ with their ground state (12 atoms, 3×3×3 k-mesh, 4×4×4 k-mesh for the density and further k-points of its own for the field's response): 36 s on 16 vCPUs (AMD EPYC).", "Together these used 12 vCPU-minutes."]}}